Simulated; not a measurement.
{"formula": "LaIrPd", "space_group": "Imma", "property": "electric field gradients and quadrupole couplings", "method": {"name": "r²SCAN", "program": "our DFT code", "known_error": "These runs use's own PAW data, which differ from the ground state's."}, "notes": ["The gradients are for atoms at rest. Vzz is the tensor's principal value of largest size. A coupling is the size of eQVzz/h, for the isotope's tabulated quadrupole moment Q (Stone, IAEA, INDC(NDS)-0833, 2021).", "Spin–orbit coupling is left out, which can move the gradients at and beside Ir. In our tests it moved some heavy elements' by next to nothing, and Bi's in Bi₂Se₃ by over half."], "caution": "Some of these results are doubtful; see the notes after them.", "structure": {"cell": {"a": 5.427, "b": 5.477, "c": 7.803}, "sites": [["La", "4e", 0, 0.25, 0.6281], ["Ir", "4a", 0, 0, 0], ["Pd", "4c", 0.25, 0.25, 0.25]], "relaxed_in": "r²SCAN", "starting_structure": "a calculated one from the Alexandria database"}, "values": {"sites": {"La": {"Vzz_1e21_V_per_m2": 1.41, "asymmetry": 0.76, "isotope": "139La", "quadrupole_coupling_size_MHz": 7.02, "highest_NQR_line_MHz": 1.41}, "Ir": {"Vzz_1e21_V_per_m2": -22.9, "asymmetry": 0.17, "Vzz_axis": "at 27° to its shortest bond (to Ir)", "isotope": "191Ir", "quadrupole_coupling_size_MHz": 453, "highest_NQR_line_MHz": 227}, "Pd": {"Vzz_1e21_V_per_m2": -12.4, "asymmetry": 0.14, "isotope": "105Pd", "quadrupole_coupling_size_MHz": 197, "highest_NQR_line_MHz": 58.9}}}, "ground_state": {"method": "r²SCAN", "program": "our DFT code", "energy_above_hull_meV_per_atom": 64, "magnetic_order": "none"}, "notes_on_the_results": {"notes": ["By Löwdin's projections in our DFT code, Ir's d orbitals hold 8.05 electrons, and dxy + dx²−y² − (dxz + dyz)/2 − dz² is +0.21, with z along the axis of Vzz. These counts move charge from anions to cations, so they compare only between sites with like neighbours, and to about 0.03 electron. A positive imbalance makes Vzz more positive, but uneven p orbitals, which aren't counted, often outweigh it.", "The gradient at Pd is what is left of large parts that cancel. In our repeats of gradients over 0.3 × 10²¹ V/m² that passed our other checks, our DFT code's and VASP's sizes differed by over a quarter at 3 of 36 sites of Pd.", "The gradient at Ir is less sure than the known error says.", "At La and Pd, a coarser mesh of k-points may change the gradient by up to a quarter, or by 0.04 × 10²¹ V/m² where it is small."]}, "run_times": {"this_property": ["Our DFT code, r²SCAN single point with electric field gradients (6 atoms, 15×15×15 k-mesh): 3.1 min on 4 vCPUs (Intel Xeon).", "Our DFT code, r²SCAN single point with electric field gradients on a coarser k-mesh as a check (6 atoms, 1,536 k-points): 64 s on 4 vCPUs (Intel Xeon).", "Our DFT code, r²SCAN single point (6 atoms, 9×9×9 k-mesh): 21 s on 4 vCPUs (AMD EPYC).", "Together these used 18 vCPU-minutes."]}}